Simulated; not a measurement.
{"formula": "Cs2RbCeCl6", "space_group": "Fm-3m", "property": "refractive index and optical absorption", "method": {"name": "r²SCAN+U by independent particles, moved to HSE06's gap, without excitons, local fields, phonons or spin–orbit coupling", "program": "dft", "known_error": "We have no test on magnets, and in our tests on 54 other crystals with direct gaps over 1.2 eV, it missed the refractive index measured below the gap by 3% on average."}, "notes": ["Spin–orbit coupling, which is left out, splits a partly filled f shell, and may change the gap and this spectrum markedly.", "The onsets share the error of HSE06's gap. We have no test on such magnets, and in our tests on 44 magnetic insulators of 3d metals HSE06 missed the measured gap by 0.7 eV on average.", "The remaining notes are on the crystal's structure and ground state.", "In our tests on UO₂, CeO₂ and CeF₃, the gap in r²SCAN+U was about 1 to 3 eV too narrow (against the measured gaps in Chen and Kaltsoyannis, J. Phys. Chem. C 126, 11426, 2022; Lukens et al., Chemical Science, 2023; and Itoh et al., Journal of Luminescence, 2009).", "r²SCAN+U can choose the wrong magnetic order, or give one to a crystal that really has none."], "caution": "Some of these results are doubtful; see the notes after them.", "structure": {"cell": {"a": 11.674}, "sites": [["Cs", "8c", 0.25, 0.25, 0.25], ["Rb", "4a", 0, 0, 0], ["Ce", "4b", 0.5, 0.5, 0.5], ["Cl", "24e", 0.265, 0, 0]], "relaxed_in": "r²SCAN+U (U = 1 eV on Ce)", "starting_structure": "a calculated one from the Materials Project"}, "values": {"refractive_index_at_long_wavelengths": 1.52, "electronic_permittivity": 2.33, "refractive_index_at_589_nm": 1.54, "abbe_number": 59, "onset_of_direct_absorption_at_1_per_μm_eV": 5.82, "onset_above_band_gap_eV": 1.3, "onset_of_direct_absorption_at_10_per_μm_eV": 7.88, "direct_absorption_at_589_nm_per_μm": 0, "efficiency_of_an_ideal_solar_cell_0.5_μm_thick_by_direct_absorption_percent": 0.0}, "ground_state": {"method": "r²SCAN+U", "program": "dft", "energy_above_hull_meV_per_atom": 45, "magnetic_order": "ferromagnetic", "kind_of_order_is_decided_in_this_method": false}, "notes_on_the_results": {"notes": ["Every transition is moved up by 2.35 eV, which makes the least direct gap 4.52 eV, as in HSE06. That is also its band gap.", "The transition across r²SCAN+U's least direct gap, at L, is forbidden or nearly so: its Kane energy 2|p|²/m is under 0.01 eV. No transition at that point up to 3.0 eV higher has a mean Kane energy of 1 eV.", "Direct absorption that is under 1 per μm, but can still matter in a thick piece, begins at the least direct gap of 4.52 eV.", "Up to 12 eV, the mean ε₂, smoothed by 0.1 eV, has 6 peaks, of which the lowest in energy and the most prominent are 0.14 at 6.0 eV, 3.7 at 9.0 eV, 2.8 at 10.3 eV and 4.5 at 11.5 eV.", "The shift exceeds the gap that it corrects, so the strength of the absorption near the edge is uncertain. Where that absorption is strong, the index is uncertain too, even at long wavelengths. In a magnet one shift for all transitions is crude, and those within an ion's own shell, which colour many such crystals, are missing. r²SCAN+U misplaces the f levels of Ce, so the transitions from or to them are unreliable.", "The remaining notes are on the crystal's structure and ground state.", "The magnetic order is undecided, since the lowest states are too close to rank with confidence. The spins lie 8.3 Å or more apart and hardly couple, so they would be paramagnetic at all but the lowest temperatures."]}, "run_times": {"this_property": ["HSE06 single point with band energies (10 atoms, 16 k-points, bands at 2 k-points, spin-polarised): 33 s on 16 vCPUs (AMD EPYC).", "r²SCAN+U single point with independent-particle optics, 2 runs (10 atoms, 128 k-points, spin-polarised): 52 s (1 k-point for the optics, 34 empty bands) and 14 min (79 empty bands, k·p interpolation between the k-points) on 4 vCPUs (Intel Xeon).", "Together these used 70 vCPU-minutes."]}}